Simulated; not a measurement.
{"material": "amorphous Sc₀.₈Si₀.₂O₁.₆ on Ge", "family": "amorphous insulators on silicon, germanium and other cubic channels", "design": {"channel": "Ge", "host": "Sc", "guest": "Si", "share": 0.2, "nitrogen": 0}, "what": "one periodic stack of amorphous Sc₀.₈Si₀.₂O₁.₆ and Ge(001), with two interfaces", "formula": "Sc40Ge88O96Si10", "method": "A stack is periodic, with two abrupt interfaces on Ge(001), and has no native oxide, interlayer, hydrogen or fixed charge. The insulator has just enough extra anions to take the electrons of the faces' cut bonds. The insulator was melted and quenched between the faces by the learned potential PET-MAD, with every mass set to 25 u, under restraints that keep the channel whole, its back bonds free of anions, the anions apart and the film unpolarised. Then r²SCAN relaxed it for up to about eight steps at one k-point, with the channel's inner planes held, and lined up the two sides by the potentials at their atoms. The insulator's edges are medians over 6 cells of the glass alone, which PET-MAD quenched and r²SCAN relaxed. They are from PBE0 with 1/ε∞ of exact exchange, in one snapshot of PET-MAD's zero-point and 300 K vibrations. The channel's edges are HSE06's at r²SCAN's lattice, with the valence edge raised as spin–orbit coupling raises r²SCAN's. The code is our DFT code, but for the channel's lattice and spin–orbit shift and the glass's ε∞, which are VASP's.", "check_against_measurements": {"summary": "This method failed its check, against internal photoemission from one group on 12 channels and photoemission from seven groups on silicon. Between channels, a change in the insulator's conduction edge over the channel's valence edge was 0.68 eV off (root mean square), where 0.5 was allowed and predicting no change gives 0.70. A change of insulator was 0.69 eV off for electrons, against 0.64, and 0.87 for holes, against 0.92. Without silica, both were about twice as far off as predicting no change. Against internal photoemission, the conduction edges of insulators other than silica lay 0.5 eV too low on silicon, on average, and 0.5 eV too high on germanium. Barriers for holes were 0.7 eV too high on average, and Al₂O₃'s and HfO₂'s on silicon 0.9 to 2.3 eV too high. Nine of the alloy channels weren't compared, SiGe among them. The channel's gap, which the barrier for electrons subtracts, is unchecked, as are the density, the permittivity and the bonds.", "properties": {}}, "caveats": ["The potential feels no long-range field, and it sets where the ions near the interface end up, and so the interface's dipole. Melting eight pairs again in r²SCAN moved their mean barriers by up to 0.7 eV, and the standard errors leave that out.", "A stack has a gap if r²SCAN gives it over 0.3 eV at its one k-point. The others are averaged in, and the mean is unsound if they are the majority.", "By our own rule, a cell is partly crystallised if its cations' strongest Bragg peak is over half a perfect crystal's. Glassy ones have 0.15 to 0.4 of it, and some lie between.", "The hybrid's gaps of these glasses can miss those of real films by about 2 eV either way. Silica's is 9.9 eV against a measured 8.9 (Afanas'ev and Stesmans, 2000)."], "this_stack": {"electron_barrier_ev": 2.93, "hole_barrier_ev": 2.94, "r2scan_gap_at_one_k_point_ev": 0.553}, "mean_of_all_stacks": {"electron_barrier_ev": 3.012, "hole_barrier_ev": 2.857, "percent_with_a_gap": 80.0}, "partly_crystallised": false, "strongest_bragg_peak_of_the_cations": 0.294, "mean_atom_of_the_channel_faces": {"bonds_to_insulator_anions": 2.0, "bonds_to_insulator_cations": 0.0, "bonds_along_the_face": 0.0, "share_with_under_four_bonds": 0.062}, "largest_force_left_ev_angstrom": 0.088, "quench_ps": 13.8, "structure_from_learned_potential": {"lattice_angstrom": [[11.361, 0.0, 0.0], [0.0, 11.361, 0.0], [0.0, 0.0, 32.176]], "sites_fractional": [["Ge", 0.0232, 0.0273, 0.4365], ["Ge", 0.2056, 0.2653, 0.4568], ["Ge", 0.9965, 0.5043, 0.4257], ["Ge", 0.2427, 0.7667, 0.4388], ["Ge", 0.4623, 0.9881, 0.4354], ["Ge", 0.811, 0.28, 0.4485], ["Ge", 0.5212, 0.5179, 0.4448], ["Ge", 0.7379, 0.7399, 0.4571], ["Ge", 0.1328, 0.3707, 0.3928], ["Ge", 0.3545, 0.1441, 0.3979], ["Ge", 0.1232, 0.8837, 0.3917], ["Ge", 0.3758, 0.626, 0.4004], ["Ge", 0.6365, 0.3729, 0.4035], ["Ge", 0.8782, 0.1337, 0.3959], ["Ge", 0.6274, 0.872, 0.4028], ["Ge", 0.856, 0.6408, 0.3963], ["Ge", 0.0032, 0.2499, 0.3511], ["Ge", 0.2554, 0.0057, 0.3512], ["Ge", 0.9961, 0.7503, 0.353], ["Ge", 0.2567, 0.503, 0.3536], ["Ge", 0.5038, 0.2496, 0.3564], ["Ge", 0.7467, 0.0001, 0.3558], ["Ge", 0.5013, 0.7528, 0.3553], ["Ge", 0.748, 0.499, 0.3539], ["Ge", 0.125, 0.125, 0.3089], ["Ge", 0.375, 0.375, 0.3089], ["Ge", 0.125, 0.625, 0.3089], ["Ge", 0.375, 0.875, 0.3089], ["Ge", 0.625, 0.125, 0.3089], ["Ge", 0.875, 0.375, 0.3089], ["Ge", 0.625, 0.625, 0.3089], ["Ge", 0.875, 0.875, 0.3089], ["Ge", 0.0, 0.0, 0.2648], ["Ge", 0.25, 0.25, 0.2648], ["Ge", 0.0, 0.5, 0.2648], ["Ge", 0.25, 0.75, 0.2648], ["Ge", 0.5, 0.0, 0.2648], ["Ge", 0.75, 0.25, 0.2648], ["Ge", 0.5, 0.5, 0.2648], ["Ge", 0.75, 0.75, 0.2648], ["Ge", 0.125, 0.375, 0.2207], ["Ge", 0.375, 0.125, 0.2207], ["Ge", 0.125, 0.875, 0.2207], ["Ge", 0.375, 0.625, 0.2207], ["Ge", 0.625, 0.375, 0.2207], ["Ge", 0.875, 0.125, 0.2207], ["Ge", 0.625, 0.875, 0.2207], ["Ge", 0.875, 0.625, 0.2207], ["Ge", 0.0, 0.25, 0.1765], ["Ge", 0.25, 0.0, 0.1765], ["Ge", 0.0, 0.75, 0.1765], ["Ge", 0.25, 0.5, 0.1765], ["Ge", 0.5, 0.25, 0.1765], ["Ge", 0.75, 0.0, 0.1765], ["Ge", 0.5, 0.75, 0.1765], ["Ge", 0.75, 0.5, 0.1765], ["Ge", 0.125, 0.125, 0.1324], ["Ge", 0.375, 0.375, 0.1324], ["Ge", 0.125, 0.625, 0.1324], ["Ge", 0.375, 0.875, 0.1324], ["Ge", 0.625, 0.125, 0.1324], ["Ge", 0.875, 0.375, 0.1324], ["Ge", 0.625, 0.625, 0.1324], ["Ge", 0.875, 0.875, 0.1324], ["Ge", 0.0001, 0.9996, 0.0859], ["Ge", 0.2535, 0.2473, 0.0851], ["Ge", 0.0003, 0.4983, 0.0853], ["Ge", 0.2492, 0.7525, 0.0887], ["Ge", 0.5043, 0.9963, 0.0874], ["Ge", 0.7464, 0.2498, 0.0875], ["Ge", 0.5029, 0.4973, 0.085], ["Ge", 0.7528, 0.7465, 0.0832], ["Ge", 0.1253, 0.3707, 0.0406], ["Ge", 0.3837, 0.1183, 0.0414], ["Ge", 0.1245, 0.87, 0.0418], ["Ge", 0.3708, 0.6271, 0.0451], ["Ge", 0.624, 0.3639, 0.0383], ["Ge", 0.8719, 0.1276, 0.0436], ["Ge", 0.6258, 0.8765, 0.0394], ["Ge", 0.8773, 0.6172, 0.0354], ["Ge", 0.9806, 0.2611, 0.9973], ["Ge", 0.2634, 0.9856, 0.9971], ["Ge", 0.0376, 0.7204, 0.994], ["Ge", 0.2427, 0.5109, 0.9992], ["Ge", 0.5261, 0.2105, 0.9912], ["Ge", 0.7457, 0.0139, 0.9952], ["Ge", 0.4721, 0.7695, 0.9995], ["Ge", 0.7658, 0.4645, 0.9906], ["Sc", 0.5014, 0.9473, 0.8226], ["O", 0.5788, 0.5298, 0.68], ["O", 0.8092, 0.3608, 0.8891], ["O", 0.2996, 0.0488, 0.5366], ["Si", 0.3857, 0.3417, 0.7575], ["Sc", 0.1404, 0.0637, 0.5745], ["O", 0.1409, 0.6125, 0.9754], ["O", 0.3238, 0.6066, 0.902], ["Sc", 0.2222, 0.7464, 0.7878], ["O", 0.0106, 0.8036, 0.9503], ["Sc", 0.9242, 0.46, 0.7013], ["O", 0.3709, 0.6282, 0.82], ["Sc", 0.9505, 0.9199, 0.9116], ["O", 0.6402, 0.1287, 0.7105], ["O", 0.8173, 0.5745, 0.7249], ["O", 0.014, 0.608, 0.6903], ["O", 0.3344, 0.7465, 0.6205], ["O", 0.9905, 0.0999, 0.8045], ["O", 0.1655, 0.3723, 0.4967], ["O", 0.0961, 0.688, 0.6093], ["Sc", 0.9465, 0.618, 0.5839], ["Si", 0.7203, 0.3068, 0.8559], ["Sc", 0.5214, 0.4138, 0.629], ["Sc", 0.7483, 0.5504, 0.8897], ["O", 0.1907, 0.7768, 0.492], ["O", 0.581, 0.5713, 0.599], ["O", 0.0709, 0.0317, 0.8833], ["O", 0.3592, 0.8756, 0.4539], ["O", 0.4354, 0.2276, 0.7324], ["O", 0.8689, 0.3208, 0.6593], ["O", 0.5479, 0.0099, 0.6297], ["O", 0.5882, 0.0625, 0.7864], ["O", 0.5964, 0.823, 0.7779], ["O", 0.0758, 0.8245, 0.7756], ["O", 0.253, 0.3458, 0.7726], ["Sc", 0.687, 0.9661, 0.7481], ["O", 0.9509, 0.819, 0.8609], ["O", 0.1946, 0.7376, 0.8501], ["Sc", 0.0163, 0.6563, 0.8542], ["O", 0.4113, 0.8128, 0.8722], ["Si", 0.4004, 0.1317, 0.5155], ["O", 0.2884, 0.5739, 0.5347], ["O", 0.6769, 0.5027, 0.9465], ["O", 0.0067, 0.24, 0.8689], ["O", 0.9322, 0.8285, 0.7127], ["O", 0.6479, 0.9145, 0.8561], ["Sc", 0.4818, 0.5342, 0.9286], ["O", 0.5543, 0.9415, 0.9283], ["O", 0.6276, 0.6244, 0.4587], ["O", 0.1183, 0.0167, 0.7127], ["O", 0.7496, 0.3362, 0.745], ["Sc", 0.9673, 0.6901, 0.7515], ["O", 0.8262, 0.5046, 0.6151], ["O", 0.4006, 0.4402, 0.5866], ["O", 0.7249, 0.0614, 0.5752], ["O", 0.441, 0.4146, 0.8804], ["O", 0.6543, 0.1288, 0.9722], ["Sc", 0.6107, 0.2284, 0.7656], ["O", 0.4832, 0.3423, 0.7957], ["O", 0.0253, 0.4878, 0.5516], ["O", 0.9778, 0.7007, 0.5308], ["O", 0.1237, 0.132, 0.4594], ["Sc", 0.7968, 0.1636, 0.6844], ["O", 0.4553, 0.2246, 0.944], ["O", 0.4653, 0.455, 0.4893], ["O", 0.4082, 0.4599, 0.7281], ["Si", 0.1989, 0.7867, 0.6113], ["O", 0.0233, 0.1544, 0.9619], ["Sc", 0.1267, 0.5913, 0.5134], ["Sc", 0.5038, 0.505, 0.83], ["Sc", 0.682, 0.0469, 0.901], ["O", 0.1475, 0.8661, 0.6507], ["O", 0.9659, 0.9463, 0.4775], ["Sc", 0.8973, 0.2366, 0.7753], ["O", 0.0545, 0.1877, 0.5458], ["O", 0.0995, 0.5913, 0.4525], ["O", 0.8232, 0.9106, 0.7799], ["Sc", 0.4404, 0.2337, 0.8831], ["Si", 0.4832, 0.8143, 0.7473], ["O", 0.4778, 0.203, 0.5484], ["Sc", 0.8765, 0.1186, 0.5505], ["Si", 0.9751, 0.1057, 0.8549], ["O", 0.6792, 0.4388, 0.8358], ["O", 0.9249, 0.5657, 0.8954], ["O", 0.8883, 0.3734, 0.9707], ["O", 0.3384, 0.2366, 0.4876], ["Si", 0.8131, 0.3607, 0.6138], ["O", 0.4516, 0.7752, 0.5435], ["O", 0.6139, 0.7882, 0.6383], ["O", 0.2517, 0.0435, 0.9456], ["Si", 0.1881, 0.0025, 0.6705], ["Sc", 0.9883, 0.9668, 0.753], ["Sc", 0.9934, 0.3369, 0.5246], ["O", 0.8449, 0.7422, 0.6206], ["O", 0.5642, 0.6071, 0.8778], ["Sc", 0.4232, 0.6313, 0.5756], ["Sc", 0.0349, 0.8576, 0.5242], ["Sc", 0.724, 0.9234, 0.6181], ["O", 0.981, 0.9775, 0.5652], ["O", 0.874, 0.2955, 0.5749], ["Sc", 0.1437, 0.1769, 0.9159], ["O", 0.372, 0.8547, 0.7754], ["O", 0.4277, 0.0568, 0.8645], ["Sc", 0.5919, 0.7804, 0.8998], ["Sc", 0.9807, 0.3971, 0.9008], ["O", 0.4823, 0.0412, 0.488], ["O", 0.1552, 0.0919, 0.6332], ["O", 0.5207, 0.6992, 0.9538], ["O", 0.5223, 0.9084, 0.7107], ["Sc", 0.6922, 0.6331, 0.6388], ["O", 0.3403, 0.4576, 0.9607], ["O", 0.7496, 0.7264, 0.8862], ["O", 0.8501, 0.0505, 0.8723], ["O", 0.9208, 0.3967, 0.4609], ["O", 0.6745, 0.3191, 0.6126], ["Sc", 0.472, 0.1169, 0.6845], ["O", 0.5898, 0.551, 0.767], ["O", 0.8768, 0.1129, 0.7336], ["O", 0.1211, 0.6033, 0.7752], ["O", 0.2684, 0.2578, 0.8813], ["O", 0.8397, 0.214, 0.4969], ["O", 0.3328, 0.994, 0.6718], ["O", 0.1224, 0.3576, 0.9335], ["O", 0.7972, 0.9662, 0.9459], ["Sc", 0.7579, 0.4993, 0.7752], ["Sc", 0.9839, 0.7624, 0.6618], ["O", 0.765, 0.2356, 0.8154], ["Sc", 0.4636, 0.8666, 0.6512], ["O", 0.8729, 0.642, 0.8069], ["Sc", 0.3347, 0.8703, 0.5215], ["Sc", 0.7975, 0.8159, 0.832], ["Sc", 0.5817, 0.1599, 0.5956], ["O", 0.3626, 0.8692, 0.977], ["Si", 0.3276, 0.6941, 0.8633], ["Sc", 0.1237, 0.4399, 0.7941], ["Si", 0.5133, 0.5565, 0.7243], ["Sc", 0.2503, 0.4272, 0.8994], ["O", 0.4571, 0.6911, 0.722], ["O", 0.9791, 0.3915, 0.7592], ["O", 0.1946, 0.8658, 0.5682], ["O", 0.6268, 0.2166, 0.877], ["O", 0.1107, 0.4761, 0.8558], ["O", 0.4819, 0.2391, 0.6418], ["Sc", 0.3892, 0.9566, 0.914], ["O", 0.8065, 0.0115, 0.6576], ["Sc", 0.3459, 0.4058, 0.5292]]}, "structure_after_r2scan": {"lattice_angstrom": [[11.361, 0.0, 0.0], [0.0, 11.361, 0.0], [0.0, 0.0, 32.176]], "sites_fractional": [["Ge", 0.02, 0.0255, 0.4377], ["Ge", 0.2009, 0.2578, 0.4621], ["Ge", 0.991, 0.4988, 0.4298], ["Ge", 0.2407, 0.769, 0.441], ["Ge", 0.4619, 0.9832, 0.4393], ["Ge", 0.8053, 0.2753, 0.4531], ["Ge", 0.516, 0.5188, 0.4477], ["Ge", 0.7314, 0.7356, 0.4614], ["Ge", 0.1327, 0.3658, 0.3956], ["Ge", 0.3606, 0.1378, 0.3979], ["Ge", 0.1211, 0.883, 0.3932], ["Ge", 0.3721, 0.6254, 0.4026], ["Ge", 0.6332, 0.3753, 0.4064], ["Ge", 0.8758, 0.1348, 0.3985], ["Ge", 0.6285, 0.8687, 0.4025], ["Ge", 0.8529, 0.6404, 0.3978], ["Ge", 0.0013, 0.2483, 0.3524], ["Ge", 0.2537, 0.0043, 0.3522], ["Ge", 0.9947, 0.7481, 0.3537], ["Ge", 0.2548, 0.5016, 0.3548], ["Ge", 0.5043, 0.2514, 0.3571], ["Ge", 0.746, 0.0006, 0.3563], ["Ge", 0.4982, 0.7519, 0.3562], ["Ge", 0.7478, 0.4978, 0.355], ["Ge", 0.125, 0.125, 0.3089], ["Ge", 0.375, 0.375, 0.3089], ["Ge", 0.125, 0.625, 0.3089], ["Ge", 0.375, 0.875, 0.3089], ["Ge", 0.625, 0.125, 0.3089], ["Ge", 0.875, 0.375, 0.3089], ["Ge", 0.625, 0.625, 0.3089], ["Ge", 0.875, 0.875, 0.3089], ["Ge", 0.0, 0.0, 0.2648], ["Ge", 0.25, 0.25, 0.2648], ["Ge", 0.0, 0.5, 0.2648], ["Ge", 0.25, 0.75, 0.2648], ["Ge", 0.5, 0.0, 0.2648], ["Ge", 0.75, 0.25, 0.2648], ["Ge", 0.5, 0.5, 0.2648], ["Ge", 0.75, 0.75, 0.2648], ["Ge", 0.125, 0.375, 0.2207], ["Ge", 0.375, 0.125, 0.2207], ["Ge", 0.125, 0.875, 0.2207], ["Ge", 0.375, 0.625, 0.2207], ["Ge", 0.625, 0.375, 0.2207], ["Ge", 0.875, 0.125, 0.2207], ["Ge", 0.625, 0.875, 0.2207], ["Ge", 0.875, 0.625, 0.2207], ["Ge", 0.0, 0.25, 0.1765], ["Ge", 0.25, 0.0, 0.1765], ["Ge", 0.0, 0.75, 0.1765], ["Ge", 0.25, 0.5, 0.1765], ["Ge", 0.5, 0.25, 0.1765], ["Ge", 0.75, 0.0, 0.1765], ["Ge", 0.5, 0.75, 0.1765], ["Ge", 0.75, 0.5, 0.1765], ["Ge", 0.125, 0.125, 0.1324], ["Ge", 0.375, 0.375, 0.1324], ["Ge", 0.125, 0.625, 0.1324], ["Ge", 0.375, 0.875, 0.1324], ["Ge", 0.625, 0.125, 0.1324], ["Ge", 0.875, 0.375, 0.1324], ["Ge", 0.625, 0.625, 0.1324], ["Ge", 0.875, 0.875, 0.1324], ["Ge", 0.9986, 0.0013, 0.0876], ["Ge", 0.2517, 0.2491, 0.0869], ["Ge", 0.9988, 0.4997, 0.0863], ["Ge", 0.2475, 0.7549, 0.0901], ["Ge", 0.503, 0.9979, 0.0886], ["Ge", 0.7442, 0.2506, 0.0882], ["Ge", 0.5022, 0.4988, 0.0866], ["Ge", 0.7524, 0.7472, 0.0847], ["Ge", 0.1248, 0.3727, 0.0425], ["Ge", 0.3791, 0.1201, 0.0438], ["Ge", 0.1212, 0.8718, 0.0437], ["Ge", 0.3716, 0.6307, 0.0476], ["Ge", 0.6195, 0.366, 0.0392], ["Ge", 0.8728, 0.1302, 0.0454], ["Ge", 0.6267, 0.8786, 0.0415], ["Ge", 0.8747, 0.6183, 0.037], ["Ge", 0.9802, 0.2649, 0.9996], ["Ge", 0.2613, 0.9857, 0.001], ["Ge", 0.0342, 0.7225, 0.9974], ["Ge", 0.2424, 0.5149, 0.0035], ["Ge", 0.5191, 0.2109, 0.9941], ["Ge", 0.7431, 0.019, 0.9986], ["Ge", 0.4723, 0.7738, 0.0031], ["Ge", 0.7634, 0.4666, 0.9936], ["Sc", 0.5008, 0.9598, 0.8235], ["O", 0.5649, 0.5319, 0.6863], ["O", 0.8072, 0.367, 0.8909], ["O", 0.297, 0.0494, 0.5406], ["Si", 0.3785, 0.3455, 0.7633], ["Sc", 0.1345, 0.0672, 0.5765], ["O", 0.1385, 0.6145, 0.9805], ["O", 0.3191, 0.6119, 0.9085], ["Sc", 0.2116, 0.7589, 0.7954], ["O", 0.0074, 0.8068, 0.954], ["Sc", 0.9012, 0.4553, 0.709], ["O", 0.3604, 0.6351, 0.8269], ["Sc", 0.9469, 0.9226, 0.9147], ["O", 0.6319, 0.1492, 0.7108], ["O", 0.8053, 0.587, 0.7303], ["O", 0.0063, 0.5994, 0.6994], ["O", 0.3201, 0.7451, 0.6238], ["O", 0.981, 0.1058, 0.8072], ["O", 0.1577, 0.365, 0.5011], ["O", 0.0831, 0.6867, 0.6126], ["Sc", 0.9293, 0.6243, 0.5866], ["Si", 0.7153, 0.3133, 0.8586], ["Sc", 0.5052, 0.4165, 0.633], ["Sc", 0.7458, 0.5588, 0.8921], ["O", 0.183, 0.7812, 0.4941], ["O", 0.5647, 0.5743, 0.6055], ["O", 0.0666, 0.0341, 0.8856], ["O", 0.3578, 0.8735, 0.4577], ["O", 0.424, 0.2332, 0.7366], ["O", 0.8511, 0.3187, 0.6634], ["O", 0.5391, 0.0085, 0.6338], ["O", 0.586, 0.0714, 0.7867], ["O", 0.5874, 0.8307, 0.7789], ["O", 0.0664, 0.8344, 0.7826], ["O", 0.2492, 0.3481, 0.7818], ["Sc", 0.6831, 0.9665, 0.7458], ["O", 0.945, 0.8219, 0.8644], ["O", 0.1873, 0.7474, 0.858], ["Sc", 0.0131, 0.6609, 0.8563], ["O", 0.4045, 0.8187, 0.8795], ["Si", 0.4011, 0.1297, 0.5197], ["O", 0.2754, 0.5784, 0.5388], ["O", 0.6775, 0.508, 0.9497], ["O", 0.0038, 0.2421, 0.873], ["O", 0.9406, 0.8268, 0.7167], ["O", 0.6421, 0.9202, 0.8588], ["Sc", 0.4784, 0.54, 0.9325], ["O", 0.5544, 0.948, 0.9328], ["O", 0.6178, 0.6267, 0.4649], ["O", 0.1109, 0.0198, 0.7157], ["O", 0.7506, 0.3572, 0.7501], ["Sc", 0.9565, 0.6924, 0.7569], ["O", 0.8145, 0.511, 0.6218], ["O", 0.389, 0.439, 0.5887], ["O", 0.7511, 0.0872, 0.606], ["O", 0.4355, 0.4197, 0.8853], ["O", 0.652, 0.1355, 0.9783], ["Sc", 0.6084, 0.237, 0.7671], ["O", 0.4805, 0.3458, 0.8], ["O", 0.0116, 0.4976, 0.5538], ["O", 0.9656, 0.7115, 0.5353], ["O", 0.1192, 0.1242, 0.4656], ["Sc", 0.7867, 0.1471, 0.6822], ["O", 0.4485, 0.2093, 0.9465], ["O", 0.4542, 0.4598, 0.4922], ["O", 0.3932, 0.4669, 0.735], ["Si", 0.1856, 0.7868, 0.6141], ["O", 0.0184, 0.1539, 0.9654], ["Sc", 0.1143, 0.6035, 0.5179], ["Sc", 0.4941, 0.5119, 0.8345], ["Sc", 0.6791, 0.0519, 0.9036], ["O", 0.1364, 0.8636, 0.6544], ["O", 0.9556, 0.94, 0.4762], ["Sc", 0.8896, 0.2435, 0.7773], ["O", 0.0434, 0.1981, 0.5542], ["O", 0.0867, 0.5884, 0.4579], ["O", 0.8158, 0.9127, 0.7808], ["Sc", 0.4376, 0.2386, 0.8856], ["Si", 0.4699, 0.8231, 0.7505], ["O", 0.485, 0.1909, 0.5528], ["Sc", 0.8728, 0.1314, 0.5597], ["Si", 0.9705, 0.1094, 0.8576], ["O", 0.6707, 0.4453, 0.8399], ["O", 0.9222, 0.5707, 0.8983], ["O", 0.8845, 0.375, 0.9743], ["O", 0.337, 0.2349, 0.4926], ["Si", 0.7987, 0.3673, 0.6188], ["O", 0.4418, 0.7792, 0.5492], ["O", 0.5977, 0.7859, 0.6463], ["O", 0.2444, 0.0433, 0.95], ["Si", 0.1746, 0.0016, 0.6726], ["Sc", 0.9808, 0.9712, 0.7557], ["Sc", 0.9838, 0.3439, 0.5285], ["O", 0.8318, 0.7468, 0.6278], ["O", 0.5588, 0.6128, 0.8818], ["Sc", 0.4113, 0.6317, 0.5791], ["Sc", 0.0262, 0.8651, 0.5245], ["Sc", 0.7145, 0.914, 0.6321], ["O", 0.9741, 0.9856, 0.5655], ["O", 0.8616, 0.3108, 0.5786], ["Sc", 0.1382, 0.1779, 0.919], ["O", 0.3633, 0.8631, 0.781], ["O", 0.4289, 0.0632, 0.8677], ["Sc", 0.5861, 0.7871, 0.9033], ["Sc", 0.9775, 0.4018, 0.9041], ["O", 0.4801, 0.0384, 0.4914], ["O", 0.1354, 0.0887, 0.6354], ["O", 0.5223, 0.7028, 0.9582], ["O", 0.5013, 0.9194, 0.7138], ["Sc", 0.678, 0.6323, 0.6455], ["O", 0.3395, 0.4575, 0.9656], ["O", 0.7445, 0.735, 0.8908], ["O", 0.8465, 0.0531, 0.8753], ["O", 0.9133, 0.3948, 0.465], ["O", 0.6592, 0.3311, 0.6166], ["Sc", 0.4593, 0.1192, 0.69], ["O", 0.5733, 0.5622, 0.7724], ["O", 0.8723, 0.1256, 0.7334], ["O", 0.1006, 0.6141, 0.7898], ["O", 0.2656, 0.2606, 0.8872], ["O", 0.8323, 0.2119, 0.5026], ["O", 0.319, 0.9981, 0.6729], ["O", 0.1165, 0.3589, 0.9391], ["O", 0.7949, 0.9737, 0.9496], ["Sc", 0.7425, 0.5166, 0.7809], ["Sc", 0.98, 0.7474, 0.6675], ["O", 0.7558, 0.2407, 0.8179], ["Sc", 0.4469, 0.8699, 0.6541], ["O", 0.8551, 0.6495, 0.8122], ["Sc", 0.3264, 0.8711, 0.5249], ["Sc", 0.7923, 0.824, 0.8351], ["Sc", 0.5765, 0.1635, 0.6043], ["O", 0.3639, 0.8739, 0.9815], ["Si", 0.3199, 0.7018, 0.8702], ["Sc", 0.1175, 0.4436, 0.8003], ["Si", 0.4973, 0.5641, 0.7295], ["Sc", 0.2464, 0.43, 0.9048], ["O", 0.4406, 0.6985, 0.7262], ["O", 0.9781, 0.3954, 0.7643], ["O", 0.1833, 0.8667, 0.5713], ["O", 0.6249, 0.2239, 0.8819], ["O", 0.1092, 0.4763, 0.8622], ["O", 0.4691, 0.2398, 0.6462], ["Sc", 0.3893, 0.9687, 0.9182], ["O", 0.7588, 0.969, 0.6849], ["Sc", 0.3325, 0.411, 0.5311]]}, "definitions": "The barrier for holes is the channel's valence edge less the insulator's, and that for electrons is the insulator's conduction edge less the channel's. By our own rule, the glass's valence edge passes over one filled level for every 20 anions, which in oxides usually puts it 0.2 to 0.7 eV under the highest, and with nitrogen can put it further. Its conduction edge passes over up to as many empty levels that are spread over fewer than ten atoms.", "run_times": ["r²SCAN and HSE06 on the channel's crystal in our DFT code (8 atoms): 44 s on 16 vCPUs (Intel Xeon).", "melt, quench and vibrations of the glass with PET-MAD, 6 runs (104 atoms): 2,207 to 3,698 s each on 4 vCPUs (AMD EPYC).", "r²SCAN relaxation of the glass in our DFT code, 6 runs (104 atoms): 106 to 353 s each on 16 vCPUs (AMD EPYC, Intel Xeon).", "levels of the glass in our DFT code, once with HSE06 and twice with dielectric-dependent PBE0, 6 runs (104 atoms): 241 to 476 s each on 16 vCPUs (AMD EPYC, Intel Xeon).", "melt and quench of the insulator on the channel with PET-MAD, 10 runs (234 atoms): 721 to 1,499 s each on 16 vCPUs (AMD EPYC, Intel Xeon).", "r²SCAN relaxation of the stack in our DFT code, 10 runs (234 atoms): 256 to 533 s each on 16 vCPUs (AMD EPYC, Intel Xeon)."]}